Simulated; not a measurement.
{"formula": "Fe4Ti2O9", "space_group": "P-1", "property": "magnetic ground state among collinear orders", "method": {"name": "r²SCAN+U (U = 2.5 eV on Fe and 1.4 eV on Ti)", "program": "dft", "known_error": "On oxides and halides with a U in our tests, it told rightly whether a magnet has a net moment or is an antiferromagnet in 158 of 184, missed measured ordered moments by 0.3 μB on average, and gave an order to 10 of 11 that really have none. Its competing phases and elements may have used any of our builds. Put on one zero, their energies agreed within 0.13 meV per atom in nine of ten, but about one magnetic run in fifty ended in another state."}, "notes": ["The moments are spins alone, and a site's is that within a sphere whose radius is about 0.4 of its atom's shortest bond.", "A label such as Fe1 counts that element's sites, in the structure's order.", "In our tests on oxides, the gap in r²SCAN with a U missed measured ones by 0.5 eV on average, and was about as often too wide as too narrow."], "caution": "Some of these results are doubtful; see the notes after them.", "values": {"magnetic_order": "ferrimagnetic", "kind_of_order_is_decided_in_this_method": true, "net_moment_μB_per_formula_unit": 8.0, "magnetisation_T": 0.6, "site_moments_μB": {"Fe1": 3.4, "Fe2": -3.87, "Fe3": 3.42, "Fe4": 3.91, "Ti1": 0.06, "Ti2": 0.06, "O1": -0.05, "O3": 0.11, "O5": 0.04, "O6": 0.04, "O7": 0.07, "O8": 0.05}, "list_of_orders": [{"order": "the ground state's order (spins opposed in all of the Fe1–Fe2 pairs at 2.92 Å, none of the Fe1–Fe1 pairs at 3.03 Å, none of the Fe3–Fe3 pairs at 3.03 Å, all of the Fe2–Fe4 pairs at 3.69 Å, all at 3.71 Å and all at 3.80 Å)", "energy_meV_per_magnetic_atom": -82}, {"order": "spins opposed in all of the Fe1–Fe2 pairs at 2.92 Å, all of the Fe1–Fe1 pairs at 3.03 Å, none of the Fe3–Fe3 pairs at 3.03 Å, all of the Fe2–Fe4 pairs at 3.69 Å, all at 3.71 Å and all at 3.80 Å", "energy_meV_per_magnetic_atom": -79}, {"order": "spins opposed in all of the Fe1–Fe2 pairs at 2.92 Å, none of the Fe1–Fe1 pairs at 3.03 Å, all of the Fe3–Fe3 pairs at 3.03 Å, all of the Fe2–Fe4 pairs at 3.69 Å, all at 3.71 Å and all at 3.80 Å", "energy_meV_per_magnetic_atom": -77}, {"order": "parallel spins", "energy_meV_per_magnetic_atom": 0}]}, "structure": {"cell": {"a": 5.083, "b": 5.449, "c": 11.671, "alpha": 97.22, "beta": 102.28, "gamma": 90.05}, "sites": [["Fe", "2i", 0.0527, 0.339, 0.0984], ["Fe", "2i", 0.1148, 0.8315, 0.2357], ["Fe", "2i", 0.2791, 0.9967, 0.575], ["Fe", "2i", 0.3768, 0.6788, 0.7603], ["Ti", "2i", 0.2211, 0.5164, 0.4288], ["Ti", "2i", 0.4581, 0.1619, 0.9023], ["O", "2i", 0.0577, 0.8455, 0.395], ["O", "2i", 0.1189, 0.9181, 0.8303], ["O", "2i", 0.1307, 0.6324, 0.6002], ["O", "2i", 0.2014, 0.6887, 0.0723], ["O", "2i", 0.236, 0.406, 0.8328], ["O", "2i", 0.2979, 0.4848, 0.2784], ["O", "2i", 0.3976, 0.1814, 0.0573], ["O", "2i", 0.4473, 0.2659, 0.4934], ["O", "2i", 0.4686, 0.9891, 0.2587]], "relaxed_in": "r²SCAN+U (U = 2.5 eV on Fe and 1.4 eV on Ti)", "starting_structure": "a calculated one from the Materials Project"}, "ground_state": {"method": "r²SCAN+U", "program": "dft", "energy_above_hull_meV_per_atom": 18}, "notes_on_the_results": {"notes": ["By their coarse meshes of k-points, the list's energies can be several meV off.", "Spins are parallel out to 2.90 Å, and opposed in all of the Fe1–Fe2 pairs at 2.93 Å and in none of the Fe3–Fe3 pairs at 3.00 Å.", "This is the lowest state found from 55 collinear starts. The list's distances and energies, per Fe, are from rougher runs with fewer k-points, on the structure relaxed from parallel spins. With the two compared states relaxed and with the full k-points, this state lies 85 meV per Fe below parallel spins. The list leaves out further states, from −75 up.", "The electrons with a U may settle in several states, and this is the lowest that a search found in this cell."]}}